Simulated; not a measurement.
{"formula": "HfP2", "space_group": "Pnma", "property": "phonon spectrum", "method": {"name": "harmonic phonons by finite displacements in r²SCAN", "program": "The DFT code for the forces and phonopy 4.13 for the interpolation, with our own scripts for the force constants and sums", "known_error": "In our tests on crystals that r²SCAN makes metals without moments, the entropy at 298 K was typically 2% from the measured one and at worst 13% too low (13 crystals), the highest optical frequency at Γ, without any longitudinal shift, typically 4% and at worst 14% (14), and the zone's boundary wasn't tested."}, "notes": ["The force constants are from frozen waves at 9 distinct wavevectors, on a superlattice that is at least 14 Å across.", "The electrons are smeared by 0.15 eV, which weakens any anomaly that comes from the Fermi surface.", "The sums over the modes are given whether or not the crystal survives to each temperature, and leave out anharmonicity, thermal expansion and the electrons' part.", "The k-points can move a metal's low modes far: in our tests a denser mesh raised one by half in one metal, and made a large imaginary one real in another.", "An instability that the Fermi surface causes between the calculated wavevectors could be missed, as could a weak one to a uniform strain.", "The Debye temperature is that of a Debye spectrum with the same mean frequency, and can lie far from the usual one, which rests on the sound waves.", "The dispersion's lines are in the reciprocal axes of the conventional cell, and run from Γ up to the wave that doubles the primitive cell. A point with * is interpolated, which is least sure for the lowest branches, and can make a real mode imaginary.", "Wavevectors q are in the reciprocal axes of the conventional cell.", "The values leave out spin–orbit coupling.", "The remaining notes are on the crystal's structure and ground state.", "A real form can lie above another if it is made at high pressure or temperature. DFT can also misrank two forms, as r²SCAN puts rutile above anatase, and hcp Co above bcc."], "caution": "Some of these results are doubtful; see the notes after them.", "structure": {"cell": {"a": 6.474, "b": 3.506, "c": 8.672}, "sites": [["Hf", "4c", 0.2207, 0.25, 0.1634], ["P", "4c", 0.0932, 0.25, 0.8558], ["P", "4c", 0.1088, 0.25, 0.4607]], "relaxed_in": "r²SCAN", "starting_structure": "a calculated one from the Materials Project"}, "values": {"has_imaginary_modes": false, "highest_frequency_cm-1": 408, "optical_frequencies_at_gamma_cm-1": [82, 94, 100, 111, 118, 123, 126, 145, 157, 188, 197, 214, 227, 247, 257, 259, 265, 270, 273, 273, 277, 282, 286, 289, 296, 299, 313, 322, 326, 342, 345, 397, 408], "frequencies_at_zone_boundary_cm-1": {"q = (0, 0, 1/2)": [55, 55, 64, 64, 105, 105, 108, 108, 121, 121, 140, 140, 193, 193, 223, 223, 250, 250, 264, 264, 272, 272, 278, 278, 287, 287, 290, 290, 304, 304, 325, 325, 342, 342, 403, 403], "q = (1/2, 0, 0)": [78, 78, 82, 82, 96, 96, 108, 108, 119, 119, 149, 149, 188, 188, 224, 224, 262, 262, 268, 268, 276, 276, 282, 282, 295, 295, 296, 296, 305, 305, 328, 328, 344, 344, 402, 402], "q = (1/2, 0, 1/2)": [89, 89, 89, 89, 93, 93, 95, 95, 125, 125, 147, 147, 189, 189, 219, 219, 267, 267, 272, 272, 273, 273, 278, 278, 292, 292, 295, 295, 305, 305, 328, 328, 342, 342, 401, 401], "q = (0, 1/2, 1/2)": [111, 111, 113, 113, 127, 127, 128, 128, 144, 144, 159, 159, 233, 233, 237, 237, 259, 259, 271, 271, 294, 294, 298, 298, 311, 311, 318, 318, 327, 327, 335, 335, 354, 354, 358, 358], "q = (0, 1/2, 0)": [113, 113, 114, 114, 129, 129, 132, 132, 141, 141, 157, 157, 234, 234, 237, 237, 257, 257, 270, 270, 291, 291, 300, 300, 313, 313, 315, 315, 330, 330, 331, 331, 358, 358, 359, 359], "q = (1/2, 1/2, 1/2)": [118, 118, 118, 118, 128, 128, 128, 128, 154, 154, 154, 154, 236, 236, 236, 236, 277, 277, 277, 277, 288, 288, 288, 288, 315, 315, 315, 315, 332, 332, 332, 332, 354, 354, 354, 354], "q = (1/2, 1/2, 0)": [119, 119, 119, 119, 128, 128, 128, 128, 151, 151, 151, 151, 236, 236, 236, 236, 278, 278, 278, 278, 288, 288, 288, 288, 313, 313, 313, 313, 333, 333, 333, 333, 356, 356, 356, 356]}, "dispersion_cm-1": {"(ζ, 0, 0)": {"ζ = 0": [0, 0, 0, 82, 94, 100, 111, 118, 123, 126, 145, 157, 188, 197, 214, 227, 247, 257, 259, 265, 270, 273, 273, 277, 282, 286, 289, 296, 299, 313, 322, 326, 342, 345, 397, 408], "ζ = 1/4*": [44, 46, 69, 86, 91, 99, 104, 114, 115, 135, 140, 159, 187, 193, 217, 229, 254, 262, 267, 268, 270, 274, 279, 280, 284, 289, 290, 299, 302, 308, 327, 327, 342, 345, 398, 406], "ζ = 1/2": [78, 78, 82, 82, 96, 96, 108, 108, 119, 119, 149, 149, 188, 188, 224, 224, 262, 262, 268, 268, 276, 276, 282, 282, 295, 295, 296, 296, 305, 305, 328, 328, 344, 344, 402, 402]}, "(0, ζ, 0)": {"ζ = 0": [0, 0, 0, 82, 94, 100, 111, 118, 123, 126, 145, 157, 188, 197, 214, 227, 247, 257, 259, 265, 270, 273, 273, 277, 282, 286, 289, 296, 299, 313, 322, 326, 342, 345, 397, 408], "ζ = 1/4*": [68, 77, 105, 117, 120, 120, 124, 125, 125, 128, 133, 149, 213, 219, 222, 226, 252, 263, 274, 279, 280, 285, 287, 290, 296, 299, 307, 308, 315, 324, 328, 332, 333, 340, 381, 385], "ζ = 1/2": [113, 113, 114, 114, 129, 129, 132, 132, 141, 141, 157, 157, 234, 234, 237, 237, 257, 257, 270, 270, 291, 291, 300, 300, 313, 313, 315, 315, 330, 330, 331, 331, 358, 358, 359, 359]}, "(0, 0, ζ)": {"ζ = 0": [0, 0, 0, 82, 94, 100, 111, 118, 123, 126, 145, 157, 188, 197, 214, 227, 247, 257, 259, 265, 270, 273, 273, 277, 282, 286, 289, 296, 299, 313, 322, 326, 342, 345, 397, 408], "ζ = 1/4*": [29, 33, 57, 74, 86, 103, 110, 114, 124, 132, 138, 149, 190, 196, 217, 227, 247, 256, 258, 267, 271, 274, 277, 279, 281, 284, 290, 297, 298, 311, 323, 326, 341, 344, 399, 407], "ζ = 1/2": [55, 55, 64, 64, 105, 105, 108, 108, 121, 121, 140, 140, 193, 193, 223, 223, 250, 250, 264, 264, 272, 272, 278, 278, 287, 287, 290, 290, 304, 304, 325, 325, 342, 342, 403, 403]}}, "density_of_states": {"bin_width_cm-1": 25, "percent_of_modes": [0, 0, 1, 5, 13, 12, 2, 1, 4, 5, 9, 18, 11, 11, 3, 3, 1]}, "mean_frequency_cm-1": 235, "mean_frequency_by_element_cm-1": {"Hf": 134, "P": 286}, "debye_temperature_of_the_mean_frequency_K": 451, "widest_gap_cm-1": 28, "branch_groups": [{"branches": 12, "range_cm-1": [0, 159], "kinetic_energy_percent": {"Hf": 90, "P": 10}}, {"branches": 24, "range_cm-1": [187, 408], "kinetic_energy_percent": {"P": 95}}], "zero_point_energy_meV_per_atom": 43.7, "vibrational_free_energy_meV_per_atom": {"50 K": 44, "100 K": 41, "200 K": 29, "298 K": 7, "600 K": -102, "1000 K": -305}, "vibrational_entropy_J_per_K_mol_atoms": {"50 K": 1.6, "100 K": 6.6, "200 K": 17.4, "298 K": 25.8, "600 K": 42.1, "1000 K": 54.6}, "isochoric_heat_capacity_J_per_K_mol_atoms": {"50 K": 3.9, "100 K": 11.2, "200 K": 19.4, "298 K": 22.2, "600 K": 24.2, "1000 K": 24.7}, "isochoric_specific_heat_at_298_K_J_per_g_K": 0.276, "mean_on_site_force_constant_N_per_m": {"Hf": 219, "P": 156}, "rms_displacement_along_one_axis_at_298_K_Å": {"Hf": 0.058, "P": 0.068}, "rms_displacement_along_one_axis_at_0_K_Å": {"Hf": 0.028, "P": 0.046}, "rms_displacement_by_axis_at_298_K_Å": {"Hf": {"a": 0.059, "b": 0.058, "c": 0.057}, "P": {"a": 0.07, "b": 0.069, "c": 0.064}}}, "ground_state": {"method": "r²SCAN", "program": "dft", "energy_above_hull_meV_per_atom": 6, "magnetic_order": "none"}, "notes_on_the_results": {"notes": ["The zone's boundary is listed only where a wave doubles the cell. The softest mode there has 78% of its kinetic energy on Hf and 22% on P, and moves the atoms mostly along b. Hf moves furthest.", "It's calculated as a metal, without LO–TO splitting, so if the real crystal has a gap, the top of each band of modes may be too low.", "The remaining notes are on the crystal's structure and ground state.", "The crystal lies 6 meV per atom above another structure of this formula, one from Alexandria in space group I4/mcm."]}, "run_times": {"this_property": ["r²SCAN single point, 69 runs: from 15 s (12 atoms, 512 k-points) to 3.5 min (48 atoms, 128 k-points) on 16 vCPUs, summing to 1.7 h.", "phonopy, phonon spectrum and thermal properties from given force constants (12 atoms): 2 s on 4 vCPUs (AMD EPYC).", "phonopy, phonon density of states from given force constants (12 atoms): 1 s on 4 vCPUs (AMD EPYC).", "phonopy, phonon dispersion from given force constants (12 atoms): 2 s on 4 vCPUs (AMD EPYC).", "Together these used 28 vCPU-hours."]}}